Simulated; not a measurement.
{"formula": "Pb4PoS3", "space_group": "Amm2", "property": "relaxed structure and formation energy", "method": {"name": "r²SCAN+rVV10", "program": "dft", "known_error": "On compounds with a large volume per atom in our tests, it missed measured formation enthalpies by 0.06 eV per atom and volumes by 1.7% on average."}, "notes": ["A learned potential took the relaxation's first steps, and DFT finished it. No distortion of lower symmetry was looked for, except any that an order of spins or orbitals brings, so the crystal may be unstable against one.", "The hull is built from a list of measured and predicted phases of these elements, in the same method. Most of those were relaxed by a learned potential and then loosely by DFT, which in a few left the potential's cell as it was.", "Without spin–orbit coupling, which lowers free atoms of Tl, Pb, Bi and Po, the cohesive energy is too high.", "The density takes Po's mass number as 209.", "A label such as Pb1 counts that element's sites, in the structure's order.", "Our list of phases has no other structure of this formula, so none was compared.", "Nearly all the compounds of Po from which the hull is built are copies of like elements' compounds, so a missing competing phase is likelier than usual.", "Polonium has no stable isotope, so this crystal is radioactive.", "Without spin–orbit coupling, the gap in r²SCAN+rVV10 of a compound of Pb, Bi or Po can be far wider than the real one, as it is in PbTe and Bi₂Te₃.", "With spin–orbit coupling a gap in r²SCAN+rVV10 is usually too narrow, so it needn't be nearer the real one than the gap without."], "caution": "Some of these results are doubtful; see the notes after them.", "values": {"formation_energy_eV_per_atom": -0.531, "energy_above_hull_meV_per_atom": 56, "cohesive_energy_eV_per_atom": 3.54, "band_gap_eV": 0.52, "gap_is_direct": false, "least_direct_gap_eV": 0.58, "density_g_per_cm3": 8.12, "volume_Å3_per_atom": 28.98, "magnetic_order": "none", "formation_energy_with_spin_orbit_eV_per_atom": -0.414, "band_gap_with_spin_orbit_eV": 0.0, "states_at_fermi_level_with_spin_orbit_per_eV_per_atom": null, "dimensions_of_bonding": 3, "is_polar": true, "nearest_neighbours_Å": {"Pb–S": 2.88, "Pb–Po": 3.17}, "neighbours": {"Pb1": "4 S (2 at 2.99 and 2 at 3.06 Å) and 2 Po at 3.17 Å", "Pb2": "4 S (2 at 2.91 and 2 at 3.08 Å) and 2 Po at 3.25 Å", "Pb3": "5 S (2 at 2.88, 1 at 2.96 and 2 at 3.29 Å) and 1 Po at 3.19 Å", "Po": "6 Pb (2 at 3.17, 2 at 3.19 and 2 at 3.25 Å) [octahedron, angles 83 to 95°]", "S1": "6 Pb (2 at 2.91, 2 at 2.96 and 2 at 2.99 Å)", "S2": "6 Pb at 2.88 to 3.29 Å"}, "lowest_mixture_of_other_formulas": [{"formula": "PbS", "space_group": "Fm-3m", "share_of_atoms": 0.75, "formation_energy_eV_per_atom": -0.671, "structure_is_from": "the Materials Project"}, {"formula": "PbPo", "space_group": "Fm-3m", "share_of_atoms": 0.25, "formation_energy_eV_per_atom": -0.334}], "energy_above_that_mixture_meV_per_atom": 56}, "structure": {"cell": {"a": 4.32, "b": 12.251, "c": 8.76}, "sites": [["Pb", "2a", 0, 0, 0], ["Pb", "2a", 0, 0, 0.4579], ["Pb", "4e", 0.5, 0.2405, 0.2066], ["Po", "2b", 0.5, 0, 0.7352], ["S", "2b", 0.5, 0, 0.2356], ["S", "4d", 0, 0.2493, 0.9899]], "relaxed_in": "r²SCAN+rVV10", "before_relaxation": {"source": "a guess, made by putting other elements into another crystal's structure, with its cell estimated from like compounds, by learned potentials and a fit to DFT's volumes", "space_group": "Amm2", "cell": {"a": 4.356, "b": 12.349, "c": 8.865}, "sites": [["Pb", "2a", 0, 0, 0], ["Pb", "2a", 0, 0, 0.4524], ["Pb", "4e", 0.5, 0.2399, 0.1983], ["Po", "2b", 0.5, 0, 0.7326], ["S", "2b", 0.5, 0, 0.2321], ["S", "4d", 0, 0.2486, 0.9893]]}}, "notes_on_the_results": {"notes": ["The values with spin–orbit coupling rest on a further run, with no atom moved. All the others leave it out. In our tests on four compounds of Pb, formation energies lay 0.12 eV per atom below measured enthalpies on average without the coupling, and 0.03 below with it. Its states at the Fermi level have no value with spin–orbit coupling, since the mesh of k-points doesn't resolve so few.", "With a gap as narrow as this crystal's, r²SCAN+rVV10 can put the wrong valley lowest, as it does in Ge.", "Through their 4 S, Pb1 and Pb2 each share edges with 5 Pb, and corners with 10 Pb (Pb–S–Pb 93 to 178°). Through its 5 S, Pb3 shares edges with 8 Pb, and corners with 9 Pb (Pb–S–Pb 93 to 172°). That count leaves out Po.", "The formation energy is relative to fcc Pb, simple cubic Po and orthorhombic S₈.", "The relaxed crystal is itself among the listed phases, one built by analogy with a form of Pb₄TeS₃.", "No moments survive from a start with parallel spins.", "The band gap is indirect, from Γ to the zone-boundary point k = (0.5, 1, 0). The least direct gap lies at the zone-boundary point k = (0.5, 1, 0). Here k is in the reciprocal axes of the conventional cell.", "With spin–orbit coupling it has no gap, as the valence and conduction bands overlap by at least 0.08 eV."]}, "run_times": {"relaxation_and_ground_state": ["The learned potential PET-MAD, first guess at the structure, which DFT may not use (8 atoms): 15 s on 4 vCPUs (Intel Xeon).", "r²SCAN+rVV10 single point, 3 runs (8 atoms): from 33 s (54 k-points) to 59 s (48 k-points, spin-polarised) on 4 vCPUs (Intel Xeon), summing to 2.3 min.", "r²SCAN+rVV10 relaxation, 2 runs (8 atoms): 66 s (180 k-points, 5 steps) and 1.7 min (80 k-points, 13 steps) on 16 vCPUs (Intel Xeon).", "r²SCAN+rVV10 single point with band energies (8 atoms, 96 k-points, bands at 118 k-points): 22 s on 16 vCPUs (Intel Xeon).", "r²SCAN+rVV10 single point with band energies (8 atoms, 96 k-points, bands at 18 k-points): 39 s on 4 vCPUs (Intel Xeon).", "r²SCAN+rVV10+SOC single point with band energies, 2 runs (8 atoms, 54 k-points): 34 s (bands at 10 k-points) and 5.8 min (with a search for the band edges over many further k-points) on 16 vCPUs (Intel Xeon).", "r²SCAN+rVV10+SOC single point with density of states (8 atoms, 105 k-points, 840-point k-mesh for the density of states): 2.5 min on 16 vCPUs (Intel Xeon).", "Together these used 3.4 vCPU-hours."]}}